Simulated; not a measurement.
{"formula": "Y2InSn2", "space_group": "P4/mbm", "property": "Bader charges", "method": {"name": "r²SCAN, with Bader's analysis of the density", "program": "our DFT code", "known_error": "In our tests on over 100 crystals, our DFT code's and VASP's mean charges of an element differed by 0.01 e in the median, and by about 0.3 e at most, in perchlorates, where our DFT code's match a calculation with all the electrons."}, "notes": ["A Bader charge is not an oxidation state: in a salt it's usually smaller, and in an alloy it also counts how the atoms share the space.", "Our own script averages the atoms' charges, and gives any maximum of the density on a bond between two like atoms of a non-metal or metalloid to those atoms.", "Electrons between the atoms, as in an electride, count as an atom's unless the density has a maximum there.", "The values leave out spin–orbit coupling."], "structure": {"cell": {"a": 7.809, "c": 4.419}, "sites": [["Y", "4g", 0.1757, 0.6757, 0], ["In", "2b", 0, 0, 0.5], ["Sn", "4h", 0.3706, 0.8706, 0.5]], "relaxed_in": "r²SCAN", "starting_structure": "a calculated one from the Alexandria database"}, "values": {"mean_charges_e": {"Y": 1.56, "In": -0.45, "Sn": -1.33}, "mean_basin_volumes_Å3": {"Y": 18.2, "In": 31.4, "Sn": 33.5}}, "ground_state": {"method": "r²SCAN", "program": "our DFT code", "energy_above_hull_meV_per_atom": 68, "magnetic_order": "none"}, "run_times": {"this_property": ["Our DFT code, r²SCAN single point with Bader charges (10 atoms, 350 k-points): 26 s on 4 vCPUs (AMD EPYC)."]}}